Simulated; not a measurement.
{"formula": "Sr4Ti3IrO12", "space_group": "P4/m", "property": "a calculation that gave no result", "of": {"calculation": "the phonons' Boltzmann equation", "settings": {"functional": "r2SCAN", "temperature": 300, "grain": 100}}, "method": {"name": "the phonons' Boltzmann equation, for the crystal as relaxed in r²SCAN", "program": "dft"}, "notes": ["The remaining notes are on the crystal's structure and ground state.", "The ground state's band edges weren't searched for again with spin–orbit coupling, so its gap with that may be too wide. The ground state's two gaps alone don't show whether spin–orbit coupling has inverted the bands.", "With spin–orbit coupling a gap in r²SCAN is usually too narrow, unless the bands are inverted, so it needn't be nearer the real one than the gap without.", "The magnetic orders were compared without spin–orbit coupling, which is strong on Ir, and can change which is lowest.", "r²SCAN can choose the wrong magnetic order, or give one to a crystal that really has none."], "caution": "The crystal's structure or ground state is in some doubt; see the notes after the results.", "structure": {"cell": {"a": 5.506, "c": 7.903}, "sites": [["Sr", "4i", 0, 0.5, 0.2444], ["Ti", "1a", 0, 0, 0], ["Ti", "1b", 0, 0, 0.5], ["Ti", "1c", 0.5, 0.5, 0], ["Ir", "1d", 0.5, 0.5, 0.5], ["O", "2g", 0, 0, 0.2496], ["O", "2h", 0.5, 0.5, 0.2441], ["O", "4j", 0.2306, 0.2676, 0], ["O", "4k", 0.2246, 0.7278, 0.5]], "relaxed_in": "r²SCAN", "starting_structure": "a calculated one from the Open Quantum Materials Database"}, "ground_state": {"method": "r²SCAN", "program": "dft", "energy_above_hull_meV_per_atom": 0, "magnetic_order": "antiferromagnetic"}, "notes_on_the_results": {"notes": ["The conductivity isn't settled, since in 1 of the first 2 pairs of displaced supercells the electrons settled with other magnetic moments than the crystal's at rest.", "The remaining notes are on the crystal's structure and ground state.", "The crystal's relaxation began in space group P-1 with 20 atoms in the primitive cell, and ended within 0.03 Å of the higher symmetry of space group P4/m.", "Without a U, the gap in r²SCAN of a compound with moments on an open d shell can be several times too narrow.", "Spin–orbit coupling takes the ground state's largest spin moment from 0.37 to 0.09 μB."]}, "run_times": {"this_calculation": ["Drawing of randomly displaced supercells: 3 s on 4 vCPUs (AMD EPYC).", "r²SCAN single point, 4 runs (spin-polarised): from 5.8 min (120 atoms, 24 k-points) to 12 min (200 atoms, 12 k-points) on 16 vCPUs (AMD EPYC), summing to 32 min.", "Together these used 8.6 vCPU-hours."]}}